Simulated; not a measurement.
{"formula": "Mn4Ni5Zn", "space_group": "P4/mmm", "property": "magnetic moments under pressure", "method": {"name": "r²SCAN, from cells of slightly less and more volume with the shape and atoms relaxed, at 0 K", "program": "dft", "known_error": "In our tests of r²SCAN on three strongly magnetic metals, the net moment's fall with pressure was within 12% of the measured one in two of them, but three times too small in YFe₂, and in 29 crystals whose d ln m/d ln V was 1 or more, another meta-GGA found no magnetic order in half, and typically differed by a factor of two in the rest."}, "notes": ["r²SCAN can give V, Cr or Mn moments that are too large, or that the real metal lacks, and may then make it far too soft. In one test, on ten metals in which a third or more of the atoms were of those elements and had at least 1 μB, three bulk moduli were 24 to 43% below the measured ones, and the rest within 18%.", "The remaining notes are on the crystal's structure and ground state.", "r²SCAN can give a metal moments that are too large, or that the real one lacks, and can choose the wrong order.", "r²SCAN's large moments on Mn made several metals' volumes over 5% too large in our tests."], "caution": "The crystal's structure or ground state is in some doubt; see the notes after the results.", "structure": {"cell": {"a": 2.918, "c": 14.402}, "sites": [["Mn", "2g", 0, 0, 0.1014], ["Mn", "2g", 0, 0, 0.3043], ["Ni", "1c", 0.5, 0.5, 0], ["Ni", "2h", 0.5, 0.5, 0.2027], ["Ni", "2h", 0.5, 0.5, 0.4028], ["Zn", "1b", 0, 0, 0.5]], "relaxed_in": "r²SCAN", "starting_structure": "a calculated one from the Alexandria database"}, "values": {"log_moment_slope_with_log_volume": 0.37, "hydrostatic_bulk_modulus_GPa": 155}, "ground_state": {"method": "r²SCAN", "program": "dft", "energy_above_hull_meV_per_atom": 6, "magnetic_order": "ferromagnetic", "kind_of_order_is_decided_in_this_method": false}, "notes_on_the_results": {"notes": ["With 2% less and more volume (steps of 0.02 in ln V), and the shape and atoms relaxed, in the same magnetic order, the pressure changes by +3.25 and −2.96 GPa, which is a bulk modulus of 155 GPa. Each 1% of volume changes a by 0.30% and c by 0.40%.", "The integral of the spin density's size, which is 2.09 μB per atom, changes by −0.74% when squeezed and by +0.74% when stretched, so d ln m/d ln V is 0.37. The net moment changes by −0.113 and +0.112 μB per formula unit.", "The remaining notes are on the crystal's structure and ground state.", "The magnetic order is undecided, since the lowest states are too close to rank with confidence."]}, "run_times": {"this_property": ["r²SCAN relaxation in a fixed cell, 7 runs (10 atoms, 864 k-points, spin-polarised): from 18 s (1 step) to 53 s (3 steps) on 16 vCPUs (Intel Xeon), summing to 3.6 min."]}}